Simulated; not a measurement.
{"formula": "AgAuSn6", "space_group": "R-3", "property": "plasma frequency and Fermi velocity", "method": {"name": "r²SCAN", "program": "The DFT code and BoltzTraP2 26.3.1", "known_error": "In our tests on 28 metals, its plasma frequencies missed the measured ones by 13% in the median and were mostly too high, most of all in the magnets Fe and FeSn, at 1.7 and 2.6 times the measured."}, "notes": ["BoltzTraP2 interpolated the bands from 12548 irreducible k-points. The sums over the Fermi surface are at 300 K, without spin–orbit coupling. The plasma frequency is Drude's, unscreened. All electrons are taken to have one mean free path λ, which isn't calculated. Correlations that make electrons heavier are left out.", "The remaining notes are on the crystal's structure and ground state.", "r²SCAN puts grey tin, the reference for Sn, about 0.1 eV per atom too far below white tin, the metal (against the real difference in Mehl et al., arXiv:2010.07168). So a metal's formation energy can be about 0.1 eV too high for each Sn atom, as our fit to measured intermetallics also finds, with a wide scatter. That changes its energy above the hull only where elemental Sn is a competing phase."], "caution": "Some of these results are doubtful; see the notes after them.", "structure": {"cell": {"a": 6.838, "c": 15.097}, "sites": [["Ag", "3a", 0, 0, 0], ["Au", "3b", 0, 0, 0.5], ["Sn", "18f", 0.0037, 0.2721, 0.2499]], "relaxed_in": "r²SCAN", "starting_structure": "a calculated one from the Alexandria database"}, "values": {"plasma_frequency_eV": 6.78, "rms_fermi_velocity_1e5_m_per_s": 10.1, "resistivity_times_mean_free_path_1e-16_ohm_m2": 11.5, "lowest_plasma_frequency_eV": 6.68, "highest_plasma_frequency_eV": 7.0, "resistivity_times_mean_free_path_along_best_axis_1e-16_ohm_m2": 11.4, "resistivity_times_mean_free_path_along_worst_axis_1e-16_ohm_m2": 11.5}, "ground_state": {"method": "r²SCAN", "program": "dft", "energy_above_hull_meV_per_atom": 133, "magnetic_order": "none"}, "notes_on_the_results": {"notes": ["The plasma frequency is 6.68 eV in the ab plane and 7.00 along c, with a root mean square of 6.78. On their own k-mesh, these sums have 0.44 states per eV and atom at the Fermi level.", "The resistivity times λ is 11.5 × 10⁻¹⁶ Ω m² in the ab plane and 11.4 along c, with a harmonic mean of 11.5.", "These figures aren't quite converged: between the two densest k-meshes that were used, the lowest, the middle and the highest plasma frequency differ by 0.21, 0.21 and 0.23 eV, and their root mean square by 3%.", "The remaining notes are on the crystal's structure and ground state.", "The crystal's relaxation began in space group P-1 with 8 atoms in the primitive cell, and ended within 0.03 Å of the higher symmetry of space group R-3."]}, "run_times": {"this_property": ["r²SCAN single point with band energies, 17 runs (8 atoms, 6×6×6 k-mesh): from 18 s (bands at 552 k-points) to 90 s (bands at 1,793 k-points) on 16 vCPUs, summing to 11 min.", "BoltzTraP2, band interpolation and Boltzmann transport, 3 runs (8 atoms, 5 bands): from 8 s (197 irreducible k-points) to 19 s (1,472 irreducible k-points) on 4 vCPUs (AMD EPYC), summing to 38 s.", "BoltzTraP2, band interpolation and Boltzmann transport, 2 runs (8 atoms, 5 bands): 45 s (4,404 irreducible k-points) and 8.4 min (12,548 irreducible k-points) on 32 vCPUs.", "Together these used 7.8 vCPU-hours."]}}